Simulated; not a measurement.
{"series": "Capture at the (0/-1) level of defects on a site of O in hafnon, HfSiO₄", "what_changes": "the atom that is put in", "about": "These values are gathered from the members' own records, and the series may have further members that aren't given here. A pair of members is compared in the methods that have both. The methods disagree on it if two put it in opposite orders, each by more than any stated margin, and it's otherwise too close to tell if one is within that margin. Signs are counted likewise. A percentage is null where the mean size is within the margin. Agreement between methods doesn't show that they're right.", "quantities": [{"quantity": "the level above the valence band, in eV", "methods_and_checks": ["DFT, in supercells of 120 to 224 sites, with the screened hybrid HSE06, r²SCAN with 1/ε∞ of exact exchange (DD-r²SCAN), the middle-range hybrid HISS and plain r²SCAN. Each has its own band edges and its own curves, along the line between the two charges' minima. A small v is a vacancy. HSE06's levels passed their lab check, missing 55 measured ones, mostly in Si, Ge and GaN, by 0.13 eV on average (10% of the gap), while HISS's and r²SCAN's failed it. HSE06's differences within a host missed by 0.14 eV, nearly their own mean size, its only three in oxides were about 0.4 eV too shallow, and no gate oxide or silicon nitride was checked."], "members": [{"member": "v_O", "note": "-1 is never the stable charge. Its own record has further notes.", "HSE06": 6.41, "DD-r²SCAN": 7.21, "HISS": 7.19, "r²SCAN": 5.51}, {"member": "N_O", "HSE06": 2.61, "DD-r²SCAN": 3.48, "HISS": 3.36, "r²SCAN": 1.81}, {"member": "F_O", "note": "0 is never the stable charge.", "HSE06": 4.74, "DD-r²SCAN": 5.7, "HISS": 5.55, "r²SCAN": 3.99}], "agreement": {"margin": 0.03, "all methods": {"on_each_member's_sign": {"agree": 3, "disagree": 0}, "on_each_pair's_order": {"agree": 3, "disagree": 0}}, "DD-r²SCAN against HSE06": {"on_each_member's_sign": {"agree": 3, "disagree": 0}, "on_each_pair's_order": {"agree": 3, "disagree": 0}, "mean_difference": 0.877, "mean_absolute_difference_as_percent_of_the_mean_size": 19.1, "mean_absolute_difference_in_changes_between_members_as_percent_of_their_mean_size": 4.2}, "HISS against HSE06": {"on_each_member's_sign": {"agree": 3, "disagree": 0}, "on_each_pair's_order": {"agree": 3, "disagree": 0}, "mean_difference": 0.78, "mean_absolute_difference_as_percent_of_the_mean_size": 17.0, "mean_absolute_difference_in_changes_between_members_as_percent_of_their_mean_size": 1.6}, "r²SCAN against HSE06": {"on_each_member's_sign": {"agree": 3, "disagree": 0}, "on_each_pair's_order": {"agree": 3, "disagree": 0}, "mean_difference": -0.817, "mean_absolute_difference_as_percent_of_the_mean_size": 17.8, "mean_absolute_difference_in_changes_between_members_as_percent_of_their_mean_size": 3.9}}}, {"quantity": "the mean of the two charges' relaxation energies, in eV", "methods_and_checks": ["DFT, in supercells of 120 to 224 sites, with the screened hybrid HSE06, r²SCAN with 1/ε∞ of exact exchange (DD-r²SCAN), the middle-range hybrid HISS and plain r²SCAN. Each has its own band edges and its own curves, along the line between the two charges' minima. A small v is a vacancy. These missed their lab check: 20 in HSE06, mostly in GaN, were too large by 0.17 eV on average (53% of their mean), as an offset and not a factor, though changes within a host were good to 28%."], "members": [{"member": "v_O", "note": "-1 is never the stable charge. Its own record has further notes. r²SCAN's rests on an extended curve.", "HSE06": 1.27, "DD-r²SCAN": 1.38, "HISS": 1.38, "r²SCAN": 1.34}, {"member": "N_O", "HSE06": 1.25, "DD-r²SCAN": 1.33, "HISS": 1.35, "r²SCAN": 1.16}, {"member": "F_O", "note": "0 is never the stable charge.", "HSE06": 1.88, "DD-r²SCAN": 2.0, "HISS": 2.07, "r²SCAN": 1.78}], "agreement": {"margin": 0.03, "all methods": {"on_each_member's_sign": {"agree": 3, "disagree": 0}, "on_each_pair's_order": {"agree": 2, "disagree": 0, "too_close_to_tell": 1}}, "DD-r²SCAN against HSE06": {"on_each_member's_sign": {"agree": 3, "disagree": 0}, "on_each_pair's_order": {"agree": 2, "disagree": 0, "too_close_to_tell": 1}, "mean_difference": 0.103, "mean_absolute_difference_as_percent_of_the_mean_size": 7.0, "mean_absolute_difference_in_changes_between_members_as_percent_of_their_mean_size": 6.3}, "HISS against HSE06": {"on_each_member's_sign": {"agree": 3, "disagree": 0}, "on_each_pair's_order": {"agree": 2, "disagree": 0, "too_close_to_tell": 1}, "mean_difference": 0.133, "mean_absolute_difference_as_percent_of_the_mean_size": 9.1, "mean_absolute_difference_in_changes_between_members_as_percent_of_their_mean_size": 14.3}, "r²SCAN against HSE06": {"on_each_member's_sign": {"agree": 3, "disagree": 0}, "on_each_pair's_order": {"agree": 2, "disagree": 0, "too_close_to_tell": 1}, "mean_difference": -0.04, "mean_absolute_difference_as_percent_of_the_mean_size": 5.9, "mean_absolute_difference_in_changes_between_members_as_percent_of_their_mean_size": 27.0}}}, {"quantity": "the classical barrier to capturing an electron, in eV, where the level is in the gap and the curves give one under 2.5", "methods_and_checks": ["DFT, in supercells of 120 to 224 sites, with the screened hybrid HSE06, r²SCAN with 1/ε∞ of exact exchange (DD-r²SCAN), the middle-range hybrid HISS and plain r²SCAN. Each has its own band edges and its own curves, along the line between the two charges' minima. A small v is a vacancy. These missed their lab check: half of 16 in HSE06 were 0.12 to 2.3 eV where the measured activation energy is under 0.09, so a high one doesn't show that the real capture is slow."], "members": [{"member": "v_O", "note": "-1 is never the stable charge. Its own record has further notes. HSE06's, DD-r²SCAN's, HISS's and r²SCAN's rest on an extended curve.", "HSE06": 0.06, "DD-r²SCAN": 0.0, "HISS": 0.04}, {"member": "N_O", "note": "HSE06's is over 2.5."}, {"member": "F_O", "note": "0 is never the stable charge.", "HSE06": 0.06, "HISS": 0.05, "r²SCAN": 0.01}]}, {"quantity": "the classical barrier to capturing a hole, in eV, where the level is in the gap and the curves give one under 2.5", "methods_and_checks": ["DFT, in supercells of 120 to 224 sites, with the screened hybrid HSE06, r²SCAN with 1/ε∞ of exact exchange (DD-r²SCAN), the middle-range hybrid HISS and plain r²SCAN. Each has its own band edges and its own curves, along the line between the two charges' minima. A small v is a vacancy. These missed their lab check: half of 16 in HSE06 were 0.12 to 2.3 eV where the measured activation energy is under 0.09, so a high one doesn't show that the real capture is slow."], "members": [{"member": "v_O", "note": "-1 is never the stable charge. Its own record has further notes. HSE06's is over 2.5."}, {"member": "N_O", "note": "HSE06's, DD-r²SCAN's and r²SCAN's rest on an extended curve."}, {"member": "F_O", "note": "0 is never the stable charge."}]}]}